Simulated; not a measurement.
{"formula": "Co0.733Ir0.267Al", "space_group": "Pm-3m", "property": "random alloy", "of": {"alloy": "Co1-xIrxAl", "x": 0.267}, "method": {"name": "r²SCAN on a special quasirandom cell of 60 atoms, at 0 K and without the entropy of mixing", "program": "The DFT code, and icet 4.0 for the arrangement", "known_error": "We have no test on such alloys, and in our tests on eight alloys of two metals, the mixing energy missed the measured or fitted one by 17 meV per atom on average, and by 48 in Cu–Au."}, "notes": ["The cell's spins were started in the antiferromagnetic order that was found for CoAl. No other start was tried, so a lower state may exist, and a real alloy's spins may be disordered. The mixing energy is taken from each end member's own lowest state, which for IrAl has no moments.", "In our tests on metals, r²SCAN made strong magnets' moments 14% too large on average, and gave moments to many that have no magnetic order, which can also shift a mixing energy.", "The distances are means over each shared site's 8 nearest atoms.", "The formation energy is relative to ferromagnetic fcc Co (lower in r²SCAN than its usual form), fcc Ir and fcc Al.", "r²SCAN puts the magnetic metals Cr, Fe and Co too low in energy beside many of their compounds, so one that has been made can seem unstable, most of all where that element is among its competing phases. In our tests, the formation energies of CoSb, Co₂P, Zr₂Co, HfCo₂, FeGe, FeSi and Cr₃Si lay about 0.1 to 0.2 eV per atom above measured ones, but those of Pt's alloys with Cr or Fe (CrPt₃, FePt, FePt₃ and Fe₃Pt) lay about as far below."], "structure": {"cell": {"a": 2.888}, "sites": [[{"Co": 0.733, "Ir": 0.267}, "1a", 0, 0, 0], ["Al", "1b", 0.5, 0.5, 0.5]], "relaxed_in": "r²SCAN", "starting_structure": "one between the relaxed CoAl and IrAl, both begun in the structure of CoAl, which is a calculated one from the Materials Project"}, "values": {"mixing_energy_meV_per_atom": 2.2, "interaction_parameter_eV_per_shared_site": 0.022, "formation_energy_eV_per_atom": -0.668, "net_spin_moment_μB_per_atom": 0.0, "mean_sizes_of_spin_moments_in_atomic_spheres_μB": {"Co": 0.68, "Ir": 0.06}, "density_g_per_cm3": 8.38, "volume_Å3_per_atom": 12.04, "volume_above_vegards_law_percent": 1.2, "mean_nearest_neighbour_distances_Å": {"Co–Al": 2.49, "Ir–Al": 2.54}}, "ground_state": {"method": "r²SCAN", "program": "dft", "energy_above_hull_meV_per_atom": 18}, "notes_on_the_results": {"notes": ["Among measured and predicted phases the hull is of CoIrAl2 (Fm-3m) and CoAl (Pm-3m), and lies 16 meV per atom below the end members in this structure, from which the mixing energy is taken.", "The mixing energy takes the end members on the cell's own k-points, and would be 2.0 meV per atom with them on their usual meshes. In our tests on small cells of metals, the k-points left errors of up to 4 meV per atom in the mixing energy.", "The structure is the supercell's average, in CoAl's symmetry, and the atoms lie up to 0.10 Å from its sites. A learned potential took the relaxation's first steps, and DFT finished it."]}, "run_times": {"this_property": ["r²SCAN single point, 8 runs: from 2 s (2 atoms, 500 k-points, spin-polarised) to 9 s (4 atoms, 1,728 k-points, spin-polarised, light settings) on 4 vCPUs, summing to 44 s.", "r²SCAN single point (4 atoms, 2,100 k-points, spin-polarised): 17 s on 16 vCPUs (AMD EPYC).", "r²SCAN relaxation, 5 runs (spin-polarised): from 8 s (2 atoms, 4,000 k-points, 6 steps) to 39 s (4 atoms, 5,488 k-points, 5 steps) on 4 vCPUs, summing to 82 s.", "r²SCAN single point with band energies (4 atoms, 5,488 k-points, bands at 405 k-points, spin-polarised): 30 s on 4 vCPUs (Intel Xeon Platinum 8259CL).", "The learned potential PET-MAD, first guess at the structure, which DFT may not use (2 atoms): 13 s on 4 vCPUs (AMD EPYC).", "r²SCAN single point, 5 runs (2 atoms): from 4 s (2,916 k-points, light settings) to 32 s (4,200 k-points) on 4 vCPUs (AMD EPYC), summing to 51 s.", "r²SCAN single point (60 atoms, 140 k-points, spin-polarised): 6.0 min on 16 vCPUs (AMD EPYC).", "r²SCAN relaxation, 2 runs (2 atoms, 5 steps): 8 s (3,456 k-points) and 10 s (8,788 k-points) on 4 vCPUs (AMD EPYC).", "r²SCAN relaxation (60 atoms, 60 k-points, spin-polarised, 5 steps): 5.2 min on 16 vCPUs (AMD EPYC).", "r²SCAN single point with band energies (2 atoms, 1,458 k-points, bands at 288 k-points): 3 s on 4 vCPUs (Intel Xeon 6975P-C).", "The learned potential PET-OMat, relaxations of the shaken end members, with the choice of their supercell (60 atoms): 17 s on 4 vCPUs (AMD EPYC).", "icet and the learned potential PET-OMat, search for a special quasirandom structure, and its relaxation to start DFT from (60 atoms): 28 s on 4 vCPUs (AMD EPYC).", "Together these used 3.4 vCPU-hours.", "Its runs, timed or not, include those on its pure end members."]}}